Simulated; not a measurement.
{"material": "amorphous SiO₂/largely crystalline HfO₂ with an oxide layer of 75% Th and 25% Mg", "family": "dipole layers between amorphous silica and largely crystalline hafnia", "design": {"dopant": "Th", "codopant": "Mg", "share": 25}, "added_cations_1e14_per_cm2": {"Mg": 1.81, "Th": 5.44}, "method": "Learned potentials made this structure. NEP89 quenched the two films, and PET-MAD relaxed them, and then, with every mass set to 25 u, melted the middle of the stack at 5000 K, held it at 3200 K for 4.5 ps, cooled it to 1400 K in 9 ps and then to 100 K, and relaxed it. r²SCAN at 500 eV (PAW, Γ point, dipole correction) then relaxed it for up to 12 steps, towards 0.12 eV/Å. Atoms tagged 0 stayed where the potentials put them, and those tagged 2 moved as one body. The undoped stacks' and crystalline oxides' values were calculated beforehand in the DFT code, with the same PAW files. A threshold shift is the vacuum step of a blank, which is the same stack with a layer of HfO₂, less this stack's.", "check_against_measurements": "This method missed its check: for six elements, differences between mean shifts were 0.32 V off, where 0.25 was allowed and predicting no change gives 0.44. That supports a large change's direction, and not its size. The other quantities are unchecked. No measured shift was compared for Th.", "limits": "There is no silicon channel, gate metal or fixed charge, and the layer was put at the interface by hand. The potentials have no explicit long-range electrostatics. PET-MAD's energies favour large dipoles more than r²SCAN's do, so it probably exaggerates differences between layers. The slab's free faces can set its gap. The melt's height is fixed by an assumed volume for each oxide, which the added thickness mostly repeats.", "note": "This is one small glass. Its step scatters from glass to glass by 0.6 to 1.2 V, depending on the layer, so only the mean of many is a prediction. A state's shares are as the DFT code divides it among the atoms, and another division would give other shares.", "zero_of_the_shifts": "The blank only adds HfO₂ to HfO₂, which should shift nothing, yet its vacuum step lies 0.26 ± 0.05 V from that of the stack with no layer, for an unknown cause. So the zero of these shifts is unsure by about that much, and those from the blank were mostly more negative than the measured ones.", "threshold_shift_of_all_cells_V": {"mean": -0.426, "standard_error": 0.066, "cells": 126, "mean_from_the_stack_with_no_layer": -0.151}, "r2SCAN": {"vacuum_step_hafnia_less_silica_eV": -0.464, "slab_gap_eV": 4.069, "highest_filled_state_shares": {"O": 0.95, "Si": 0.0, "Hf": 0.05, "Th": 0.0, "Mg": 0.0}, "lowest_empty_state_shares": {"O": 0.43, "Si": 0.02, "Hf": 0.08, "Th": 0.46, "Mg": 0.01}, "threshold_shift_V": -1.464, "largest_force_left_eV_per_angstrom": 0.116, "dopants": {"Mg": {"effective_coordination_number": 4.04, "oxygen_bond_angstrom": 2.084, "share_of_its_oxygens_on_Si": 0.43, "share_of_its_oxygens_on_Hf": 0.43}, "Th": {"effective_coordination_number": 5.86, "oxygen_bond_angstrom": 2.358, "share_of_its_oxygens_on_Si": 0.22, "share_of_its_oxygens_on_Hf": 0.78}}, "Si_O_Si_bridges": 44, "oxygens_on_one_Si": 8, "O_O_bonds": 0}, "structure_from_the_learned_potentials": {"cell_angstrom": [10.5, 10.5, 29.0], "elements": "O O O O Si O O Si Si Si O O Si O O O O Si Si O O O O O Si Si O Si O O O O O Si Si Si O Si Si Si Si O O O O O O Si O O O O O O O O O O Si Si Si O O Si O O Si O O O Si O O O O O Hf O O Hf O O O O Hf O O O O O O O Hf O Hf O Hf O O Hf O O Hf Hf Hf Hf O Hf Hf O O Hf O O Hf O O O O O O Hf Hf O Hf O O O O O Hf Hf Hf O O Hf O Hf O O Hf O O O O O Th O Th Th O O Th O O O Th O O Mg O O O Mg Th O", "tags": "1011010000011000100100010110010101111111100011011001010111101110100100012111122221221221111122111222111211122112121221212111211212122222122112221111111111111111111111", "positions_angstrom": [[2.656, 7.095, 9.98], [8.428, 9.501, 7.321], [9.586, 10.324, 9.509], [0.617, 5.651, 10.563], [6.46, 1.243, 5.844], [7.126, 6.683, 11.463], [7.334, 5.438, 5.561], [0.918, 10.482, 6.358], [5.293, 10.36, 8.089], [8.407, 6.592, 6.02], [3.147, 2.494, 5.927], [9.266, 5.455, 12.409], [6.548, 7.996, 10.733], [2.041, 4.934, 5.898], [6.105, 4.55, 7.811], [6.341, 0.931, 7.437], [5.069, 10.39, 9.676], [0.314, 2.493, 8.171], [7.405, 8.448, 8.016], [1.631, 10.051, 10.065], [0.814, 1.424, 7.081], [8.409, 8.034, 5.189], [5.873, 8.886, 7.628], [1.186, 2.617, 9.544], [0.693, 5.272, 6.765], [4.984, 10.244, 11.289], [5.31, 1.219, 11.848], [3.574, 0.929, 5.972], [9.287, 2.164, 8.564], [5.38, 2.838, 9.704], [3.861, 0.274, 7.448], [3.532, 9.737, 11.858], [2.281, 0.068, 5.46], [0.432, 9.484, 9.135], [4.07, 6.597, 10.567], [0.315, 5.206, 12.065], [1.163, 5.941, 13.279], [1.159, 6.721, 9.501], [8.989, 1.281, 9.906], [8.202, 6.66, 12.716], [1.986, 10.301, 11.642], [7.872, 6.982, 7.512], [10.147, 10.115, 5.41], [5.003, 0.852, 5.174], [6.134, 9.192, 11.756], [0.152, 7.969, 9.588], [0.218, 3.897, 7.43], [6.175, 2.356, 11.04], [2.027, 1.432, 11.765], [9.927, 5.966, 5.994], [1.153, 6.205, 7.993], [7.179, 6.085, 13.874], [7.592, 0.254, 5.184], [0.998, 9.659, 12.721], [3.555, 4.084, 7.938], [7.494, 1.532, 10.46], [5.181, 7.599, 9.969], [6.428, 3.432, 12.235], [0.89, 2.376, 11.137], [6.264, 4.364, 6.179], [0.714, 5.676, 14.873], [8.828, 8.117, 12.882], [4.521, 5.14, 10.046], [4.898, 4.13, 8.852], [9.915, 1.674, 11.204], [6.743, 2.852, 5.73], [3.355, 4.049, 6.312], [0.792, 3.67, 12.082], [0.94, 9.397, 7.562], [4.732, 4.597, 5.624], [8.635, 9.6, 5.711], [7.568, 8.53, 9.614], [4.704, 9.505, 22.01], [3.271, 1.892, 17.803], [8.992, 9.438, 18.101], [6.634, 4.86, 17.614], [9.909, 0.738, 18.526], [7.473, 0.759, 23.77], [2.175, 9.504, 21.804], [0.933, 2.506, 23.392], [7.473, 7.761, 23.782], [0.871, 4.511, 19.782], [7.473, 4.254, 23.776], [5.03, 4.26, 23.818], [9.976, 2.608, 15.812], [5.03, 7.754, 23.821], [4.708, 2.508, 22.005], [9.073, 7.692, 20.262], [5.962, 9.846, 19.235], [8.465, 4.583, 20.035], [3.583, 4.168, 20.189], [1.002, 1.043, 19.866], [6.178, 2.506, 23.399], [9.952, 9.505, 22.013], [2.066, 0.498, 16.445], [4.404, 6.157, 18.544], [4.937, 0.966, 18.58], [5.031, 0.758, 23.821], [7.424, 6.014, 21.821], [6.177, 9.505, 23.402], [8.649, 1.77, 17.265], [3.329, 7.934, 20.07], [6.468, 9.681, 15.625], [0.928, 6.006, 23.395], [1.989, 2.81, 19.341], [4.976, 8.088, 18.538], [0.727, 2.186, 17.588], [3.59, 7.756, 22.29], [6.172, 6.007, 23.402], [5.831, 3.097, 15.371], [3.617, 9.718, 18.031], [8.837, 7.758, 22.303], [6.108, 7.988, 16.875], [7.423, 9.507, 21.817], [9.862, 5.937, 19.574], [4.707, 6.008, 22.002], [10.285, 4.26, 23.823], [6.515, 7.363, 19.603], [2.226, 7.759, 23.768], [9.17, 6.47, 17.775], [9.953, 6.009, 22.009], [2.586, 5.855, 19.417], [2.294, 9.791, 19.679], [3.573, 0.768, 20.172], [3.593, 4.257, 22.287], [2.647, 1.892, 15.199], [4.213, 5.511, 14.631], [2.18, 2.508, 21.804], [2.502, 4.451, 17.862], [2.226, 4.253, 23.761], [7.793, 9.189, 19.711], [3.595, 0.756, 22.287], [8.841, 4.258, 22.302], [10.286, 0.757, 23.821], [9.956, 2.51, 22.009], [0.932, 9.504, 23.394], [1.044, 7.066, 18.758], [8.843, 0.757, 22.299], [2.226, 0.754, 23.758], [8.695, 0.535, 20.114], [6.964, 2.892, 16.993], [2.177, 6.012, 21.808], [10.284, 7.754, 23.826], [7.428, 2.512, 21.815], [8.394, 8.804, 15.545], [5.985, 0.75, 16.824], [9.375, 10.156, 13.809], [5.966, 2.679, 18.793], [3.414, 3.8, 15.956], [6.186, 5.023, 19.789], [4.168, 6.542, 12.178], [1.818, 6.522, 15.712], [7.648, 6.242, 16.113], [4.917, 8.889, 14.652], [9.836, 6.447, 15.179], [9.094, 1.994, 14.146], [3.281, 7.65, 14.167], [0.109, 0.452, 15.731], [7.176, 0.287, 14.125], [5.535, 5.22, 13.043], [1.02, 9.878, 18.068], [0.839, 4.108, 15.239], [2.086, 9.15, 15.615], [7.041, 2.286, 13.871], [0.123, 8.119, 16.842], [8.487, 3.989, 16.017]]}, "structure_after_r2SCAN": {"cell_angstrom": [10.5, 10.5, 29.0], "elements": "O O O O Si O O Si Si Si O O Si O O O O Si Si O O O O O Si Si O Si O O O O O Si Si Si O Si Si Si Si O O O O O O Si O O O O O O O O O O Si Si Si O O Si O O Si O O O Si O O O O O Hf O O Hf O O O O Hf O O O O O O O Hf O Hf O Hf O O Hf O O Hf Hf Hf Hf O Hf Hf O O Hf O O Hf O O O O O O Hf Hf O Hf O O O O O Hf Hf Hf O O Hf O Hf O O Hf O O O O O Th O Th Th O O Th O O O Th O O Mg O O O Mg Th O", "tags": "1011010000011000100100010110010101111111100011011001010111101110100100012111122221221221111122111222111211122112121221212111211212122222122112221111111111111111111111", "positions_angstrom": [[2.723, 7.139, 9.934], [8.428, 9.501, 7.321], [9.631, 10.304, 9.488], [0.77, 5.579, 10.512], [6.46, 1.243, 5.844], [7.196, 6.62, 11.392], [7.334, 5.438, 5.561], [0.918, 10.482, 6.358], [5.293, 10.36, 8.089], [8.407, 6.592, 6.02], [3.147, 2.494, 5.927], [9.381, 5.407, 12.3], [6.616, 7.958, 10.703], [2.041, 4.934, 5.898], [6.105, 4.55, 7.811], [6.341, 0.931, 7.437], [5.1, 10.39, 9.67], [0.314, 2.493, 8.171], [7.405, 8.448, 8.016], [1.698, 10.014, 10.03], [0.814, 1.424, 7.081], [8.409, 8.034, 5.189], [5.873, 8.886, 7.628], [1.21, 2.563, 9.528], [0.693, 5.272, 6.765], [5.068, 10.224, 11.281], [5.365, 1.205, 11.835], [3.574, 0.929, 5.972], [9.287, 2.164, 8.564], [5.401, 2.836, 9.695], [3.861, 0.274, 7.448], [3.628, 9.689, 11.828], [2.281, 0.068, 5.46], [0.471, 9.456, 9.139], [4.128, 6.615, 10.524], [0.435, 5.142, 12.007], [1.326, 5.856, 13.188], [1.224, 6.719, 9.495], [9.016, 1.251, 9.889], [8.328, 6.619, 12.609], [2.083, 10.222, 11.602], [7.872, 6.982, 7.512], [10.147, 10.115, 5.41], [5.003, 0.852, 5.174], [6.204, 9.153, 11.72], [0.192, 7.945, 9.612], [0.218, 3.897, 7.43], [6.223, 2.333, 11.01], [2.056, 1.348, 11.762], [9.927, 5.966, 5.994], [1.153, 6.205, 7.993], [7.354, 6.06, 13.804], [7.592, 0.254, 5.184], [1.143, 9.503, 12.663], [3.555, 4.084, 7.938], [7.514, 1.471, 10.423], [5.267, 7.567, 9.904], [6.552, 3.406, 12.18], [0.931, 2.3, 11.12], [6.264, 4.364, 6.179], [0.946, 5.568, 14.788], [8.955, 8.074, 12.703], [4.515, 5.131, 10.039], [4.898, 4.13, 8.852], [9.944, 1.625, 11.19], [6.743, 2.852, 5.73], [3.355, 4.049, 6.312], [0.869, 3.598, 12.05], [0.94, 9.397, 7.562], [4.732, 4.597, 5.624], [8.635, 9.6, 5.711], [7.629, 8.536, 9.601], [5.09, 9.351, 21.906], [3.63, 1.75, 17.671], [9.323, 9.322, 17.979], [6.945, 4.71, 17.522], [10.265, 0.61, 18.423], [7.859, 0.605, 23.666], [2.561, 9.349, 21.7], [1.319, 2.352, 23.289], [7.858, 7.607, 23.678], [1.239, 4.359, 19.669], [7.858, 4.1, 23.672], [5.415, 4.105, 23.715], [10.255, 2.491, 15.722], [5.415, 7.599, 23.717], [5.094, 2.354, 21.901], [9.461, 7.555, 20.157], [6.335, 9.71, 19.137], [8.836, 4.433, 19.927], [3.958, 4.019, 20.086], [1.376, 0.922, 19.742], [6.564, 2.352, 23.295], [10.337, 9.351, 21.909], [2.357, 0.43, 16.353], [4.77, 6.02, 18.452], [5.291, 0.824, 18.485], [5.417, 0.604, 23.717], [7.81, 5.86, 21.717], [6.562, 9.351, 23.298], [8.992, 1.711, 17.232], [3.704, 7.793, 19.972], [6.726, 9.577, 15.511], [1.314, 5.852, 23.291], [2.376, 2.673, 19.233], [5.335, 7.953, 18.462], [1.099, 2.031, 17.441], [3.976, 7.602, 22.186], [6.558, 5.853, 23.298], [6.095, 2.987, 15.304], [3.979, 9.574, 17.943], [9.223, 7.603, 22.2], [6.371, 7.857, 16.738], [7.808, 9.353, 21.713], [10.219, 5.787, 19.472], [5.093, 5.854, 21.898], [10.671, 4.106, 23.72], [6.905, 7.211, 19.468], [2.612, 7.605, 23.664], [9.497, 6.346, 17.689], [10.339, 5.855, 21.905], [2.95, 5.704, 19.304], [2.658, 9.652, 19.577], [3.939, 0.632, 20.067], [3.979, 4.103, 22.183], [2.961, 1.754, 15.067], [4.452, 5.431, 14.535], [2.565, 2.354, 21.7], [2.875, 4.306, 17.756], [2.612, 4.099, 23.657], [8.168, 9.045, 19.609], [3.981, 0.602, 22.184], [9.227, 4.104, 22.198], [10.672, 0.603, 23.718], [10.341, 2.356, 21.906], [1.317, 9.349, 23.29], [1.403, 6.915, 18.667], [9.229, 0.603, 22.195], [2.612, 0.6, 23.654], [9.087, 0.374, 20.022], [7.272, 2.755, 16.906], [2.563, 5.858, 21.704], [10.67, 7.6, 23.722], [7.814, 2.358, 21.711], [8.634, 8.729, 15.411], [6.344, 0.645, 16.736], [9.58, 10.06, 13.748], [6.301, 2.539, 18.717], [3.743, 3.668, 15.832], [6.543, 4.868, 19.693], [4.276, 6.568, 12.125], [2.05, 6.418, 15.622], [7.925, 6.119, 16.044], [5.153, 8.857, 14.549], [10.078, 6.359, 15.093], [9.342, 1.892, 14.072], [3.503, 7.602, 14.142], [0.376, 0.356, 15.645], [7.39, 0.217, 14.015], [5.709, 5.207, 12.95], [1.361, 9.731, 17.989], [1.091, 4.006, 15.146], [2.322, 9.04, 15.542], [7.29, 2.23, 13.794], [0.453, 7.995, 16.792], [8.752, 3.869, 15.881]]}, "run_times": ["melt and quench of 2 cells with the learned potential PET-MAD, 64 runs (166 atoms): 3,061 to 6,061 s each on 4 vCPUs (AMD EPYC, Intel Xeon).", "r²SCAN relaxation, 127 runs (166 atoms): 162 to 914 s each on 16 vCPUs (AMD EPYC, Intel Xeon).", "HSE06 single point, 4 runs (166 atoms): 492 to 948 s each on 16 vCPUs (AMD EPYC, Intel Xeon)."]}